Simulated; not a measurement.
{"formula": "Mg8Rh2Ag", "space_group": "Cmmm", "property": "electric field gradients and quadrupole couplings", "method": {"name": "r²SCAN", "program": "dft", "known_error": "In our tests on 74 crystals, 83 quadrupole couplings of various elements lay typically 10% from the measured ones, and within 25% four times in five, though small ones can be far off."}, "notes": ["The gradients are for atoms at rest. Vzz is the tensor's principal value of largest size. A coupling is the size of eQVzz/h, for the isotope's tabulated quadrupole moment Q (Stone, IAEA, INDC(NDS)-0833, 2021). A site's number counts its element's sites in the structure's order."], "caution": "Some of these results are doubtful; see the notes after them.", "values": {"sites": {"Mg1": {"Vzz_1e21_V_per_m2": 1.19, "asymmetry": 0.17, "Vzz_axis": "along b", "isotope": "25Mg", "quadrupole_coupling_size_MHz": 5.75, "highest_NQR_line_MHz": 1.71}, "Mg2": {"Vzz_1e21_V_per_m2": 2.64, "asymmetry": 0.63, "Vzz_axis": "along a", "isotope": "25Mg", "quadrupole_coupling_size_MHz": 12.7, "highest_NQR_line_MHz": 3.57}, "Mg3": {"Vzz_1e21_V_per_m2": -1.22, "asymmetry": 0.64, "Vzz_axis": "at 20° to its shortest bond (to Rh)", "isotope": "25Mg", "quadrupole_coupling_size_MHz": 5.89, "highest_NQR_line_MHz": 1.65}, "Rh": {"Vzz_1e21_V_per_m2": -2.15, "asymmetry": 0.09}, "Ag": {"Vzz_1e21_V_per_m2": -3.79, "asymmetry": 0.91}}}, "structure": {"cell": {"a": 8.401, "b": 11.015, "c": 4.483}, "sites": [["Mg", "4g", 0.3366, 0, 0], ["Mg", "4i", 0, 0.2583, 0], ["Mg", "8q", 0.1754, 0.1356, 0.5], ["Rh", "4j", 0, 0.3797, 0.5], ["Ag", "2a", 0, 0, 0]], "relaxed_in": "r²SCAN", "starting_structure": "a calculated one from the Alexandria database"}, "ground_state": {"method": "r²SCAN", "program": "dft", "energy_above_hull_meV_per_atom": 67, "magnetic_order": "none"}, "notes_on_the_results": {"notes": ["At Rh and Ag, a coarser mesh of k-points may change the gradient by up to a quarter, or by 0.04 × 10²¹ V/m² where it is small.", "Where the asymmetry is near 1, Vzz's sign and axis say little."]}, "run_times": {"this_property": ["r²SCAN single point with electric field gradients (11 atoms, 896 k-points): 11 s on 16 vCPUs (AMD EPYC).", "r²SCAN single point with electric field gradients (11 atoms, 432 k-points): 51 s on 4 vCPUs (Intel Xeon).", "Together these used 6.3 vCPU-minutes."]}}